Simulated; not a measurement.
{"formula": "LiUO3", "space_group": "R3c", "property": "electronic permittivity and Born charges", "method": {"name": "HSE06 perturbation theory, with the ions held, on the structure from r²SCAN+U (U = 1 eV on uranium), in its magnetic order", "program": "dft", "known_error": "In our tests of HSE06 on 15 magnetic insulators, beside four in which it gave no value or didn't finish, the electronic permittivity was typically 6% from the measured one, and no crystal's mean error was much over 10%, except in two compounds of Eu, whose values were 20 and 51% too high."}, "notes": ["The indices and the reflectance, at normal incidence, hold well below the gap and above the vibrations, and the polarisability is by Clausius and Mossotti's relation. A single permittivity is a mean over directions, and the single index and the reflectance follow from the mean electronic permittivity. The principal indices are listed lowest first, and the birefringence is their spread.", "Tensors have x along a and y in the plane of a and b, and a Born tensor is that of the atom at its site's listed position, with a row for each direction of the field.", "The structure's stability wasn't tested in HSE06.", "The values leave out spin–orbit coupling.", "The remaining notes are on the crystal's structure and ground state.", "The ground state's moments on uranium are the spins alone, without the orbital moments that spin–orbit coupling brings. The real moments on uranium, and their order, may be quite different, or they may vanish.", "In our tests on UO₂, CeO₂ and CeF₃, the gap in r²SCAN+U was about 1 to 3 eV too narrow (against the measured gaps in Chen and Kaltsoyannis, J. Phys. Chem. C 126, 11426, 2022; Lukens et al., Chemical Science, 2023; and Itoh et al., Journal of Luminescence, 2009).", "With spin–orbit coupling a gap in r²SCAN+U is usually too narrow, so it needn't be nearer the real one than the gap without.", "r²SCAN+U can choose the wrong magnetic order, or give one to a crystal that really has none."], "structure": {"cell": {"a": 5.431, "c": 15.048}, "sites": [["Li", "6a", 0, 0, 0], ["U", "6a", 0, 0, 0.2333], ["O", "18b", 0.0241, 0.3414, 0.3136]], "relaxed_in": "r²SCAN+U (U = 1 eV on uranium)", "starting_structure": "a calculated one from the Materials Project"}, "values": {"electronic_permittivity": 4.33, "refractive_index": 2.08, "principal_refractive_indices": [2.058, 2.058, 2.125], "birefringence": 0.067, "reflectance_below_the_gap": 0.123, "electronic_polarisability_Å3_per_formula_unit": 8.04, "electronic_permittivity_tensor": [[4.23, 0, 0], [0, 4.23, 0], [0, 0, 4.52]], "born_charges_e": [{"site": "Li", "mean": 1.11, "tensor": [[1.15, 0.03, 0], [-0.03, 1.15, 0], [0, 0, 1.02]]}, {"site": "U", "mean": 6.51, "tensor": [[6.3, 1.21, 0], [-1.21, 6.3, 0], [0, 0, 6.91]]}, {"site": "O", "mean": -2.54, "tensor": [[-1.47, 0, 0.01], [0.01, -3.5, -1.95], [0.03, -1.98, -2.65]]}]}, "ground_state": {"method": "r²SCAN+U", "program": "dft", "energy_above_hull_meV_per_atom": 0, "magnetic_order": "antiferromagnetic"}, "run_times": {"this_property": ["HSE06 single point (10 atoms, 50 k-points, spin-polarised): 73 s on 16 vCPUs (AMD EPYC).", "HSE06 DFPT permittivity and Born charges with their ground state (10 atoms, 50 k-points, spin-polarised): 8.9 min on 16 vCPUs (AMD EPYC).", "Together these used 2.7 vCPU-hours."]}}